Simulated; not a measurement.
{"formula": "LiPa2Br11", "space_group": "Ibam", "property": "relaxed structure and formation energy", "method": {"name": "r²SCAN+rVV10", "program": "dft", "known_error": "On compounds of Pa to Cm in our tests, with or without rVV10, it missed over 50 measured formation enthalpies by 0.07 to 0.08 eV per atom and 147 volumes by 2.2% on average. Its competing phases and elements may have used any of our builds. Put on one zero, their energies agreed within 0.13 meV per atom in nine of ten, but about one magnetic run in fifty ended in another state."}, "notes": ["The values with spin–orbit coupling rest on a further run, with no atom moved. All the others leave it out. With Pa to Cm we haven't tested the coupling's effect on the formation energy against measurement, and it can differ much between functionals and between programs.", "The hull is built from a list of measured and predicted phases of these elements, in the same method. Most of those were relaxed by a learned potential and then loosely by DFT, which in a few left the potential's cell as it was.", "In our tests the cohesive energies of Th to Cm missed by up to 1 eV per atom.", "A label such as Br1 counts that element's sites, in the structure's order.", "The formation energy is relative to bcc Li, tetragonal Pa and solid Br₂.", "Our list of phases has no other structure of this formula, so none was compared.", "Few compounds of Pa have been made, so a missing competing phase is likelier than usual.", "Protactinium has no stable isotope, so this crystal is radioactive.", "Where empty 5f levels set the gap, that in r²SCAN+rVV10 can be far narrower than a hybrid functional's, and we haven't tested it against measurement.", "With spin–orbit coupling a gap in r²SCAN+rVV10 is usually too narrow, so it needn't be nearer the real one than the gap without."], "caution": "Some of these results are doubtful; see the notes after them.", "values": {"formation_energy_eV_per_atom": -1.517, "energy_above_hull_meV_per_atom": 80, "cohesive_energy_eV_per_atom": 3.78, "band_gap_eV": 1.99, "gap_is_direct": true, "least_direct_gap_eV": 1.99, "density_g_per_cm3": 4.07, "volume_Å3_per_atom": 39.26, "magnetic_order": "none", "formation_energy_with_spin_orbit_eV_per_atom": -1.528, "band_gap_with_spin_orbit_eV": 1.8, "least_direct_gap_with_spin_orbit_eV": 1.8, "dimensions_of_bonding": 2, "is_polar": false, "nearest_neighbours_Å": {"Pa–Br": 2.63, "Li–Br": 2.67}, "neighbours": {"Li": "4 Br at 2.67 Å [LiBr₄, with angles of 83, 104 and 151°]", "Pa": "6 Br at 2.63 to 2.86 Å [PaBr₆ octahedron, angles 83 to 98°]", "Br1": "2 Pa at 2.86 Å (180° apart)", "Br2": "1 Pa at 2.63 Å", "Br3": "1 Pa at 2.66 Å", "Br4": "1 Li at 2.67 Å and 1 Pa at 2.74 Å"}, "lowest_mixture_of_other_formulas": [{"formula": "LiPaBr6", "space_group": "C2", "share_of_atoms": 0.571, "formation_energy_eV_per_atom": -1.623, "structure_is_by_analogy": true}, {"formula": "PaBr5", "space_group": "P2_1/c", "share_of_atoms": 0.429, "formation_energy_eV_per_atom": -1.562, "structure_is_from": "the Materials Project"}], "energy_above_that_mixture_meV_per_atom": 80}, "structure": {"cell": {"a": 11.024, "b": 14.452, "c": 13.801}, "sites": [["Li", "4a", 0, 0, 0.25], ["Pa", "8j", 0.2368, 0.419, 0], ["Br", "4d", 0.5, 0, 0], ["Br", "8j", 0.0586, 0.8253, 0], ["Br", "16k", 0.1548, 0.3162, 0.1459], ["Br", "16k", 0.1817, 0.0464, 0.1314]], "relaxed_in": "r²SCAN+rVV10", "before_relaxation": {"source": "a calculated one from the Alexandria database", "space_group": "Ibam", "cell": {"a": 10.695, "b": 17.684, "c": 14.671}, "sites": [["Li", "4a", 0, 0, 0.25], ["Pa", "8j", 0.2328, 0.417, 0], ["Br", "4d", 0.5, 0, 0], ["Br", "8j", 0.0524, 0.8423, 0], ["Br", "16k", 0.1386, 0.3307, 0.132], ["Br", "16k", 0.1827, 0.0193, 0.1279]]}}, "notes_on_the_results": {"notes": ["DFT reaches this structure both by itself and after a learned potential has taken the relaxation's first steps. No distortion of lower symmetry was looked for, except any that an order of spins or orbitals brings, so the crystal may be unstable against one.", "The crystal's relaxation moved far from the starting structure.", "Through its 4 Br, Li shares corners with 4 Pa. Through its 6 Br, Pa shares corners with 2 Li and 1 Pa (Pa–Br–Pa 180°).", "The strongest bonds, judged by their lengths, form layers, and the shortest contact between those is Br–Br at 3.71 Å.", "No moments survive from a start with parallel spins.", "The band gap is direct, at the zone-boundary point k = (0, 1, 0). Here k is in the reciprocal axes of the conventional cell."]}, "run_times": {"relaxation_and_ground_state": ["The learned potential PET-MAD, first guess at the structure, which DFT may not use (28 atoms): 19 s on 4 vCPUs (AMD EPYC).", "r²SCAN+rVV10 single point, 2 runs (28 atoms, spin-polarised): 8 s (2×2×2 k-mesh) and 10 s (16 k-points) on 16 vCPUs (AMD EPYC).", "r²SCAN+rVV10 single point (28 atoms, 2×2×2 k-mesh): 10 s on 4 vCPUs (AMD EPYC).", "r²SCAN+rVV10 relaxation, 4 runs (28 atoms): from 7 s (2×2×2 k-mesh, 4 steps) to 67 s (2×2×2 k-mesh, 8 steps) on 16 vCPUs, summing to 97 s.", "r²SCAN+rVV10 single point with band energies, 2 runs (28 atoms, 2×2×2 k-mesh): 11 s (bands at 25 k-points) and 18 s (bands at 41 k-points) on 16 vCPUs (AMD EPYC).", "r²SCAN+rVV10+SOC single point with band energies, 2 runs (28 atoms, 2×2×2 k-mesh): 34 s (bands at 9 k-points) and 2.2 min (with a search for the band edges over many further k-points) on 16 vCPUs (Intel Xeon).", "Together these used 85 vCPU-minutes."]}}